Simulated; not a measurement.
{"formula": "SnSbTe4", "space_group": "C2/m", "property": "relaxed structure and formation energy", "method": {"name": "r²SCAN+rVV10", "program": "dft", "known_error": "On layered crystals in our tests, it missed measured formation enthalpies by 0.08 eV per atom and volumes by 1.9% on average. Its competing phases and elements may have used any of our builds. Put on one zero, their energies agreed within 0.13 meV per atom in nine of ten, but about one magnetic run in fifty ended in another state."}, "notes": ["A learned potential took the relaxation's first steps, and DFT finished it. No distortion of lower symmetry was looked for, except any that an order of spins or orbitals brings, so the crystal may be unstable against one.", "The values with spin–orbit coupling rest on a further run, with no atom moved. All the others leave it out.", "The hull is built from a list of measured and predicted phases of these elements, in the same method. Most of those were relaxed by a learned potential and then loosely by DFT, which in a few left the potential's cell as it was.", "The states at the Fermi level are averaged over about 0.1 eV.", "A label such as Te1 counts that element's sites, in the structure's order.", "The formation energy is relative to grey Sn, rhombohedral Sb and trigonal Te.", "Our list of phases has no other structure of this formula, so none was compared."], "values": {"formation_energy_eV_per_atom": -0.094, "energy_above_hull_meV_per_atom": 59, "cohesive_energy_eV_per_atom": 2.81, "band_gap_eV": 0.0, "states_at_fermi_level_per_eV_per_atom": 0.51, "unenhanced_sommerfeld_coefficient_mJ_per_K2_per_mol_of_atoms": 1.2, "density_g_per_cm3": 6.66, "volume_Å3_per_atom": 31.22, "magnetic_order": "none", "formation_energy_with_spin_orbit_eV_per_atom": -0.093, "band_gap_with_spin_orbit_eV": 0.0, "states_at_fermi_level_with_spin_orbit_per_eV_per_atom": 0.51, "dimensions_of_bonding": 2, "is_polar": false, "nearest_neighbours_Å": {"Sn–Te": 3.0, "Sb–Te": 3.03}, "neighbours": {"Sn": "6 Te (4 at 3.00 and 2 at 3.11 Å) [SnTe₆ octahedron]", "Sb": "6 Te (4 at 3.03 and 2 at 3.05 Å) [SbTe₆ octahedron]", "Te1": "2 Sb at 3.03 Å, 1 Sn at 3.11 Å and 2 Te at 3.27 Å", "Te2": "2 Sn at 3.00 Å, 1 Sb at 3.05 Å and 2 Te at 3.37 Å"}, "lowest_mixture_of_other_formulas": [{"formula": "SnSb6Te10", "space_group": "R-3m", "share_of_atoms": 0.472, "formation_energy_eV_per_atom": -0.151, "structure_is_by_analogy": true}, {"formula": "Sn3Te4", "space_group": "R-3m", "share_of_atoms": 0.324, "formation_energy_eV_per_atom": -0.252, "structure_is_from": "Alexandria"}, {"formula": "Te", "share_of_atoms": 0.204}], "energy_above_that_mixture_meV_per_atom": 59}, "structure": {"cell": {"a": 13.318, "b": 4.318, "c": 7.209, "beta": 115.37}, "sites": [["Sn", "2a", 0, 0, 0], ["Sb", "2d", 0, 0.5, 0.5], ["Te", "4i", 0.1518, 0, 0.4685], ["Te", "4i", 0.3539, 0, 0.038]], "relaxed_in": "r²SCAN+rVV10", "before_relaxation": {"source": "a calculated one from the Alexandria database", "space_group": "C2/m", "cell": {"a": 13.373, "b": 4.493, "c": 7.542, "beta": 122.13}, "sites": [["Sn", "2a", 0, 0, 0], ["Sb", "2d", 0, 0.5, 0.5], ["Te", "4i", 0.1562, 0, 0.487], ["Te", "4i", 0.3464, 0, 0.0152]]}}, "notes_on_the_results": {"notes": ["Through its 6 Te, Sn shares edges with 2 Sn and 4 Sb. Through its 6 Te, Sb shares edges with 4 Sn and 2 Sb.", "The strongest bonds, judged by their lengths, form layers, and the shortest contact between those is Te–Te at 3.27 Å.", "No lower state came from starting with parallel or opposed spins."]}, "run_times": {"relaxation_and_ground_state": ["The learned potential PET-MAD, first guess at the structure, which DFT may not use (6 atoms): 10 s on 4 vCPUs (Intel Xeon).", "r²SCAN+rVV10 single point, 5 runs (6 atoms): from 9 s (48 k-points, spin-polarised) to 12 s (240 k-points, light settings) on 4 vCPUs, summing to 52 s.", "r²SCAN+rVV10 single point, 7 runs (spin-polarised, light settings): from 6 s (6 atoms, 200 k-points) to 12 s (12 atoms, 120 k-points) on 16 vCPUs (AMD EPYC), summing to 63 s.", "r²SCAN+rVV10 relaxation, 2 runs (6 atoms): 14 s (200 k-points, 9 steps) and 28 s (480 k-points, 10 steps) on 16 vCPUs (AMD EPYC).", "r²SCAN+rVV10 single point with band energies (6 atoms, 270 k-points, bands at 362 k-points): 12 s on 16 vCPUs (AMD EPYC).", "r²SCAN+rVV10 single point with density of states (6 atoms, 108 k-points, 864-point k-mesh for the density of states): 7 s on 16 vCPUs (AMD EPYC).", "r²SCAN+rVV10+SOC single point with density of states (6 atoms, 108 k-points, 864-point k-mesh for the density of states): 23 s on 16 vCPUs (AMD EPYC).", "Together these used 43 vCPU-minutes."]}}